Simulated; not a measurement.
{"formula": "Lu3NiRh2", "space_group": "P4/mmm", "property": "relaxed structure and formation energy", "method": {"name": "r²SCAN", "program": "dft", "known_error": "On alloys and other crystals with few anions or none in our tests, it missed measured formation enthalpies by 0.05 eV per atom and volumes by 1.5% on average. Its competing phases and elements may have used any of our builds. Put on one zero, their energies agreed within 0.13 meV per atom in nine of ten, but about one magnetic run in fifty ended in another state."}, "notes": ["A learned potential took the relaxation's first steps, and DFT finished it. No distortion of lower symmetry was looked for, except any that an order of spins or orbitals brings, so the crystal may be unstable against one.", "The hull is built from a list of measured and predicted phases of these elements, in the same method. Most of those were relaxed by a learned potential and then loosely by DFT, which in a few left the potential's cell as it was.", "In our tests the cohesive energies of 22 transition metals missed by 0.4 eV per atom on average, and a compound carries its elements' errors in proportion.", "The states at the Fermi level are averaged over about 0.1 eV.", "A label such as Lu1 counts that element's sites, in the structure's order.", "The formation energy is relative to hcp Lu (ferromagnetic in r²SCAN, unlike the real metal; the moments lower that metal by about 25 meV per Lu atom), ferromagnetic fcc Ni and fcc Rh.", "Our list of phases has no other structure of this formula, so none was compared."], "values": {"formation_energy_eV_per_atom": -0.81, "energy_above_hull_meV_per_atom": 20, "cohesive_energy_eV_per_atom": 5.56, "band_gap_eV": 0.0, "states_at_fermi_level_per_eV_per_atom": 0.45, "unenhanced_sommerfeld_coefficient_mJ_per_K2_per_mol_of_atoms": 1.07, "density_g_per_cm3": 11.99, "volume_Å3_per_atom": 18.23, "magnetic_order": "none", "dimensions_of_bonding": 3, "is_polar": false, "nearest_neighbours_Å": {"Lu–Ni": 2.85, "Lu–Rh": 2.88}, "neighbours": {"Lu1": "8 Rh at 2.89 Å and 6 Lu (4 at 3.30 and 2 at 3.39 Å)", "Lu2": "4 Ni at 2.85 Å, 4 Rh at 2.88 Å and 6 Lu (1 at 3.28, 4 at 3.30 and 1 at 3.39 Å)", "Ni": "8 Lu at 2.85 Å, 4 Ni at 3.30 Å and 2 Rh at 3.33 Å", "Rh": "8 Lu (4 at 2.88 and 4 at 2.89 Å), 4 Rh at 3.30 Å and 1 Ni at 3.33 Å"}, "lowest_mixture_of_other_formulas": [{"formula": "LuRh", "space_group": "Pm-3m", "share_of_atoms": 0.667, "formation_energy_eV_per_atom": -1.018, "structure_is_from": "the Materials Project"}, {"formula": "LuNi", "space_group": "Pnma", "share_of_atoms": 0.333, "formation_energy_eV_per_atom": -0.453, "structure_is_from": "the Materials Project"}], "energy_above_that_mixture_meV_per_atom": 20}, "structure": {"cell": {"a": 3.297, "c": 10.06}, "sites": [["Lu", "1a", 0, 0, 0], ["Lu", "2g", 0, 0, 0.337], ["Ni", "1d", 0.5, 0.5, 0.5], ["Rh", "2h", 0.5, 0.5, 0.1691]], "relaxed_in": "r²SCAN", "before_relaxation": {"source": "a calculated one from the Alexandria database", "space_group": "P4/mmm", "cell": {"a": 3.288, "c": 10.341}, "sites": [["Lu", "1a", 0, 0, 0], ["Lu", "2g", 0, 0, 0.3353], ["Ni", "1d", 0.5, 0.5, 0.5], ["Rh", "2h", 0.5, 0.5, 0.169]]}}, "notes_on_the_results": {"notes": ["The relaxed crystal is itself among the listed phases, one from Alexandria.", "No lower state came from starting with parallel or opposed spins."]}, "run_times": {"relaxation_and_ground_state": ["The learned potential PET-OMat, first guess at the structure, which DFT may not use (6 atoms): 15 s on 4 vCPUs (AMD EPYC).", "r²SCAN single point, 10 runs: from 5 s (6 atoms, 288 k-points, light settings) to 68 s (12 atoms, 144 k-points, spin-polarised, light settings) on 4 vCPUs, summing to 3.7 min.", "r²SCAN relaxation (6 atoms, 384 k-points, 5 steps): 10 s on 4 vCPUs (AMD EPYC).", "r²SCAN single point with band energies (6 atoms, 392 k-points, bands at 205 k-points): 15 s on 4 vCPUs (AMD EPYC 9R45).", "Together these used 17 vCPU-minutes."]}}